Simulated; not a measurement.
{"formula": "PaO(AsO4)", "space_group": "C2/c", "property": "relaxed structure and formation energy", "method": {"name": "r²SCAN", "program": "dft", "known_error": "On compounds of Pa to Cm in our tests, with or without rVV10, it missed over 50 measured formation enthalpies by 0.07 to 0.08 eV per atom and 147 volumes by 2.2% on average. Its competing phases and elements may have used any of our builds. Put on one zero, their energies agreed within 0.13 meV per atom in nine of ten, but about one magnetic run in fifty ended in another state."}, "notes": ["The values with spin–orbit coupling rest on a further run, with no atom moved. All the others leave it out. With Pa to Cm we haven't tested the coupling's effect on the formation energy against measurement, and it can differ much between functionals and between programs.", "The hull is built from a list of measured and predicted phases of these elements, in the same method. Most of those were relaxed by a learned potential and then loosely by DFT, which in a few left the potential's cell as it was.", "In our tests the cohesive energies of Th to Cm missed by up to 1 eV per atom.", "A label such as O1 counts that element's sites, in the structure's order.", "Few compounds of Pa have been made, so a missing competing phase is likelier than usual.", "Protactinium has no stable isotope, so this crystal is radioactive.", "Where empty 5f levels set the gap, that in r²SCAN can be far narrower than a hybrid functional's, and we haven't tested it against measurement.", "With spin–orbit coupling a gap in r²SCAN is usually too narrow, so it needn't be nearer the real one than the gap without."], "values": {"formation_energy_eV_per_atom": -2.593, "energy_above_hull_meV_per_atom": 0, "cohesive_energy_eV_per_atom": 5.94, "band_gap_eV": 3.51, "gap_is_direct": true, "least_direct_gap_eV": 3.51, "density_g_per_cm3": 5.46, "volume_Å3_per_atom": 16.77, "magnetic_order": "none", "formation_energy_with_spin_orbit_eV_per_atom": -2.608, "band_gap_with_spin_orbit_eV": 3.2, "least_direct_gap_with_spin_orbit_eV": 3.2, "dimensions_of_bonding": 3, "is_polar": false, "nearest_neighbours_Å": {"As–O": 1.68, "Pa–O": 2.09}, "neighbours": {"Pa": "6 O (2 at 2.09, 2 at 2.21 and 2 at 2.22 Å) [PaO₆ octahedron, angles 86 to 94°]", "As": "4 O (2 at 1.68 and 2 at 1.69 Å) [AsO₄ tetrahedron]", "O1": "2 Pa at 2.09 Å (154° apart)", "O2": "1 As at 1.69 Å and 1 Pa at 2.21 Å", "O3": "1 As at 1.68 Å and 1 Pa at 2.22 Å"}, "lowest_mixture_of_other_formulas": [{"formula": "Pa2O5", "space_group": "R-3m", "share_of_atoms": 0.5, "formation_energy_eV_per_atom": -3.848, "structure_is_from": "our own calculations"}, {"formula": "As2O5", "space_group": "P2_12_12_1", "share_of_atoms": 0.5, "formation_energy_eV_per_atom": -1.209, "structure_is_from": "the Materials Project"}], "energy_above_that_mixture_meV_per_atom": -65}, "structure": {"cell": {"a": 8.311, "b": 8.014, "c": 8.143, "beta": 120.06}, "sites": [["Pa", "4a", 0, 0, 0], ["As", "4e", 0, 0.3854, 0.25], ["O", "4e", 0, 0.9408, 0.25], ["O", "8f", -0.0097, 0.2632, 0.0759], ["O", "8f", 0.1916, 0.504, 0.34]], "relaxed_in": "r²SCAN", "before_relaxation": {"source": "a calculated one from the Alexandria database", "space_group": "C2/c", "cell": {"a": 8.253, "b": 8.512, "c": 8.202, "beta": 118.96}, "sites": [["Pa", "4a", 0, 0, 0], ["As", "4e", 0, 0.3667, 0.25], ["O", "4e", 0, 0.9452, 0.25], ["O", "8f", 0.0088, 0.2494, 0.0834], ["O", "8f", 0.1931, 0.4823, 0.3523]]}}, "notes_on_the_results": {"notes": ["DFT reaches this structure both by itself and after a learned potential has taken the relaxation's first steps. No distortion of lower symmetry was looked for, except any that an order of spins or orbitals brings, so the crystal may be unstable against one.", "Through its 6 O, Pa shares corners with 2 Pa (Pa–O–Pa 154°) and 4 As. Through its 4 O, As shares corners with 4 Pa.", "The formation energy is relative to tetragonal Pa, black As (not its usual form) and O₂ molecules.", "Another structure of this formula, one built by analogy with a form of TaAsO₅, in space group Pnma, lies 1 meV per atom above the crystal, which counts as a tie, and its volume is about 16% larger.", "No moments survive from a start with parallel spins.", "The band gap is direct, at the zone-boundary point k = (0.5, 0.5, 0). Here k is in the reciprocal axes of the conventional cell."]}, "run_times": {"relaxation_and_ground_state": ["The learned potential PET-MAD, first guess at the structure, which DFT may not use (14 atoms): 14 s on 4 vCPUs (AMD EPYC).", "r²SCAN single point, 4 runs (14 atoms): from 10 s (32 k-points) to 34 s (175 k-points) on 4 vCPUs (Intel Xeon), summing to 91 s.", "r²SCAN relaxation (14 atoms, 45 k-points, 8 steps): 13 s on 16 vCPUs (Intel Xeon).", "r²SCAN relaxation, 2 runs (14 atoms): 11 s (36 k-points, 2 steps) and 28 s (30 k-points, 7 steps) on 4 vCPUs (Intel Xeon).", "r²SCAN single point with band energies (14 atoms, 36 k-points, bands at 91 k-points): 11 s on 16 vCPUs (Intel Xeon).", "r²SCAN single point with band energies, 2 runs (14 atoms, 36 k-points): 22 s (bands at 44 k-points) and 24 s (bands at 30 k-points) on 4 vCPUs (Intel Xeon).", "r²SCAN+SOC single point with band energies, 2 runs (14 atoms, 32 k-points): 20 s (bands at 12 k-points) and 25 s (with a search for the band edges over many further k-points) on 16 vCPUs (Intel Xeon).", "Together these used 31 vCPU-minutes."]}}